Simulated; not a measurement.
{"formula": "Ta2Ru2SbAs", "space_group": "Pm", "property": "Mössbauer parameters", "of": {"nucleus": "99Ru"}, "method": {"name": "r²SCAN", "program": "dft", "known_error": "In our tests its isomer shifts missed 11 measured ones by 0.06 mm/s on average, of a range of 1.9."}, "notes": ["The parameters are for atoms at rest. Velocities are for the γ ray of 89.4 keV. The coupling is eQVzz, for the excited level's tabulated quadrupole moment Q of +231 mb (Stone, IAEA, INDC(NDS)-0833, 2021). A site's number counts its element's sites in the structure's order.", "The isomer shift is against Ru metal, from the density at the nucleus by a straight line that is fitted to the measured shifts of 11 sites. Four of those are complex ions, which we calculated in salts of our own choice. We haven't compared this nucleus's calculated couplings with measured ones.", "Spin–orbit coupling is left out, which can move the gradients at and beside Ta and Sb. In our tests it moved some heavy elements' by next to nothing, and Bi's in Bi₂Se₃ by over half."], "caution": "The crystal's structure or ground state is in some doubt; see the notes after the results.", "values": {"sites": {"Ru1": {"isomer_shift_mm_per_s": -0.19, "quadrupole_coupling_mm_per_s": -0.06, "Vzz_1e21_V_per_m2": -0.78, "asymmetry": 0.7, "Vzz_axis": "at 36° to its shortest bond (to Ta)"}, "Ru2": {"isomer_shift_mm_per_s": -0.17, "quadrupole_coupling_mm_per_s": 0.08, "Vzz_1e21_V_per_m2": 1.02, "asymmetry": 0.31, "Vzz_axis": "along its bonds to Sb and Ta"}, "Ru3": {"isomer_shift_mm_per_s": -0.18, "quadrupole_coupling_mm_per_s": -0.04, "Vzz_1e21_V_per_m2": -0.47, "asymmetry": 0.39, "Vzz_axis": "at 49° to its shortest bond (to Ta)"}, "Ru4": {"isomer_shift_mm_per_s": -0.19, "quadrupole_coupling_mm_per_s": -0.05, "Vzz_1e21_V_per_m2": -0.67, "asymmetry": 0.58, "Vzz_axis": "along its bonds to Sb and Ta"}, "Ru5": {"isomer_shift_mm_per_s": -0.17, "quadrupole_coupling_mm_per_s": 0.12, "Vzz_1e21_V_per_m2": 1.49, "asymmetry": 0.2, "Vzz_axis": "along c (along its bonds to As and Ta)"}, "Ru6": {"isomer_shift_mm_per_s": -0.18, "quadrupole_coupling_mm_per_s": -0.06, "Vzz_1e21_V_per_m2": -0.74, "asymmetry": 0.42, "Vzz_axis": "along its bonds to Sb and Ta"}, "Ru7": {"isomer_shift_mm_per_s": -0.19, "quadrupole_coupling_mm_per_s": 0.11, "Vzz_1e21_V_per_m2": 1.39, "asymmetry": 0.5, "Vzz_axis": "along a (along its bonds to As and Ta)"}, "Ru8": {"isomer_shift_mm_per_s": -0.19, "quadrupole_coupling_mm_per_s": -0.05, "Vzz_1e21_V_per_m2": -0.69, "asymmetry": 0.8, "Vzz_axis": "along its bonds to As and Ta"}}, "mean_isomer_shift_mm_per_s": -0.18}, "structure": {"cell": {"a": 10.475, "b": 4.275, "c": 10.482, "beta": 109.49}, "sites": [["Ta", "1a", 0, 0, 0], ["Ta", "1a", 0.2437, 0, 0.7519], ["Ta", "1a", 0.4946, 0, 0.4895], ["Ta", "1a", 0.7492, 0, 0.247], ["Ta", "1b", 0.1216, 0.5, 0.366], ["Ta", "1b", 0.3695, 0.5, 0.1231], ["Ta", "1b", 0.6265, 0.5, 0.8766], ["Ta", "1b", 0.8697, 0.5, 0.6217], ["Ru", "1a", 0.2438, 0, 0.9994], ["Ru", "1a", 0.4974, 0, 0.7479], ["Ru", "1a", 0.7413, 0, 0.4917], ["Ru", "1a", 0.9991, 0, 0.2436], ["Ru", "1b", 0.1198, 0.5, 0.6276], ["Ru", "1b", 0.3698, 0.5, 0.3651], ["Ru", "1b", 0.6278, 0.5, 0.1274], ["Ru", "1b", 0.8774, 0.5, 0.8773], ["Sb", "1a", 0.4972, 0, 0.9994], ["Sb", "1a", 0.7478, 0, 0.747], ["Sb", "1a", 0.9968, 0, 0.496], ["Sb", "1b", 0.3705, 0.5, 0.6207], ["As", "1a", 0.2466, 0, 0.2459], ["As", "1b", 0.1219, 0.5, 0.8748], ["As", "1b", 0.6211, 0.5, 0.3702], ["As", "1b", 0.8739, 0.5, 0.1229]], "relaxed_in": "r²SCAN", "starting_structure": "a calculated one from the Open Quantum Materials Database"}, "ground_state": {"method": "r²SCAN", "program": "dft", "energy_above_hull_meV_per_atom": 19, "magnetic_order": "none"}, "notes_on_the_results": {"notes": ["By Löwdin's projections, Ru2's d orbitals hold 7.58 electrons, and dxy + dx²−y² − (dxz + dyz)/2 − dz² is +0.01, with z along the axis of Vzz; Ru5's d orbitals hold 7.55 electrons, and dxy + dx²−y² − (dxz + dyz)/2 − dz² is +0.02, with z along the axis of Vzz; Ru7's d orbitals hold 7.53 electrons, and dxy + dx²−y² − (dxz + dyz)/2 − dz² is +0.01, with z along the axis of Vzz. These counts move charge from anions to cations, so they compare only between sites with like neighbours, and to about 0.03 electron. A positive imbalance makes Vzz more positive, but uneven p orbitals, which aren't counted, often outweigh it.", "The remaining notes are on the crystal's structure and ground state.", "Without spin–orbit coupling, a narrow gap in r²SCAN of a compound of Sb, Te, Hg or Tl can be too wide as well as too narrow."]}, "run_times": {"this_property": ["r²SCAN single point with electric field gradients (24 atoms, 84 k-points): 18 s on 16 vCPUs (AMD EPYC).", "r²SCAN single point (24 atoms, 84 k-points): 86 s on 16 vCPUs (Intel Xeon).", "Together these used 28 vCPU-minutes."]}}